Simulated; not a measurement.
{"formula": "C14H13N5O5", "space_group": "P-1", "property": "band gap", "method": {"name": "HSE06, without phonons or spin–orbit coupling, but for the values that name the coupling", "program": "dft", "known_error": ""}, "notes": ["Coordinates of k are in the reciprocal axes of the conventional cell."], "structure": {"cell": {"a": 5.814, "b": 7.672, "c": 16.149, "alpha": 82.38, "beta": 81.01, "gamma": 86.44}, "sites": [["C", "2i", 0.0386, 0.4538, 0.1149], ["C", "2i", 0.0309, 0.4839, 0.807], ["C", "2i", 0.0707, 0.2212, 0.5222], ["C", "2i", 0.1015, 0.9716, 0.1008], ["C", "2i", 0.1086, 0.0574, 0.2458], ["C", "2i", 0.1638, 0.5025, 0.2333], ["C", "2i", 0.2074, 0.5481, 0.312], ["C", "2i", 0.2184, 0.9768, 0.1768], ["C", "2i", 0.2306, 0.6957, 0.5524], ["C", "2i", 0.2702, 0.4042, 0.1132], ["C", "2i", 0.2946, 0.6253, 0.4679], ["C", "2i", 0.4195, 0.9938, 0.319], ["C", "2i", 0.4413, 0.9012, 0.1822], ["C", "2i", 0.458, 0.0918, 0.7459], ["H", "2i", 0.0645, 0.8803, 0.7543], ["H", "2i", 0.0425, 0.9307, 0.9016], ["H", "2i", 0.0679, 0.5584, 0.9327], ["H", "2i", 0.071, 0.1539, 0.3956], ["H", "2i", 0.0316, 0.8422, 0.1014], ["H", "2i", 0.225, -0.0063, 0.0426], ["H", "2i", 0.2029, 0.4383, 0.7813], ["H", "2i", 0.2862, 0.1503, 0.7392], ["H", "2i", 0.3245, 0.4825, 0.4751], ["H", "2i", 0.3726, 0.5014, 0.3328], ["H", "2i", 0.4523, 0.6858, 0.4325], ["H", "2i", 0.4933, 0.0059, 0.3755], ["H", "2i", 0.4667, 0.1624, 0.8703], ["O", "2i", 0.255, 0.1566, 0.5399], ["O", "2i", 0.3491, 0.4315, 0.1845], ["O", "2i", 0.3592, 0.322, 0.9832], ["O", "2i", 0.3431, 0.6752, 0.6106], ["O", "2i", 0.381, 0.7292, 0.931], ["N", "2i", 0.0202, 0.7852, 0.5514], ["N", "2i", 0.0481, 0.6409, 0.3539], ["N", "2i", 0.0901, 0.6784, 0.4281], ["N", "2i", 0.2063, 0.0664, 0.3147], ["N", "2i", 0.4264, 0.3278, 0.0521]], "relaxed_in": "r²SCAN+rVV10", "starting_structure": "a measured one from the Crystallography Open Database"}, "values": {"band_gap_eV": 2.57, "gap_type": "indirect", "valence_top_at": "zone-boundary point k = (0, 0, 0.5)", "conduction_bottom_at": "zone-boundary point k = (0.5, 0, 0.5)", "least_direct_gap_eV": 2.62, "least_direct_gap_at": "zone-boundary point k = (0.5, 0, 0)", "band_gap_with_spin_orbit_eV": 2.57}, "ground_state": {"method": "r²SCAN+rVV10", "program": "dft", "energy_above_hull_meV_per_atom": 346, "band_gap_eV": 1.91, "magnetic_order": "none"}, "notes_on_the_results": {"notes": ["Spin–orbit coupling doesn't change the gap in r²SCAN on this structure, and so is taken not to change HSE06's.", "The remaining notes are on the crystal's structure and ground state.", "Its volume ends 5% smaller than in the measured structure from which it began. The calculation leaves out thermal and zero-point expansion."]}, "run_times": {"this_property": ["HSE06 single point with band energies (74 atoms, 18 k-points, bands at 6 k-points): 29 s on 32 vCPUs (Intel Xeon).", "r²SCAN single point, 2 runs (74 atoms): 9 s (18 k-points) and 33 s (60 k-points) on 16 vCPUs (AMD EPYC).", "r²SCAN single point with band energies, 2 runs (74 atoms, 18 k-points): 22 s (bands at 30 k-points) and 26 s (bands at 72 k-points) on 16 vCPUs (AMD EPYC).", "r²SCAN+SOC single point with band energies (74 atoms, 18 k-points, with a search for the band edges over many further k-points): 40 s on 16 vCPUs (Intel Xeon).", "Together these used 50 vCPU-minutes.", "Of these, the runs added for a study of the band edges with spin–orbit coupling (methods run: r²SCAN, r²SCAN+SOC) used 35 vCPU-minutes.", "A calculation may also rest on runs that weren't added for it."]}}